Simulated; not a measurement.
{"material": "an amorphous solid of 62.5% Al₂O₃, 37.5% P₂O₅ by moles", "nominal_atomic_percent": {"Al": 21.74, "O": 65.22, "P": 13.04}, "how_its_cells_were_made": "The learned potential PET-MAD-S 1.6 cooled 6 melts of about 100 atoms (starting temperature 3800 to 4000 K) at 83 to 89 K/ps, with its pressure corrected to DFT's, to 45% of their starting temperature, and then to 300 K in a few ps. VASP, in r²SCAN+rVV10 without spin, then relaxed each glass's atoms and volume at 0 K. Springs kept the hot anions from pairing. So fast a quench leaves more disorder than a real glass has, and the composition may really crystallise or unmix.", "cells": 6, "density": {"method": "The volume that VASP's r²SCAN+rVV10 gave after the learned potential's quench.", "known_error": "It was 4% from the measured density (root mean square) in 45 oxide glasses and dense films.", "g_per_cm3": 2.69}, "thermal_conductivity": {"method": "Calculated by the harmonic theory of Allen and Feldman, in r²SCAN+rVV10 without spin, by our plane-wave PAW DFT code. That relaxed each cell's atoms again at its volume, to 0.003 eV/Å, and found its force constants by perturbation theory, at 500 eV and Γ. They were interpolated to 4×4×4 wavevectors, with the long-ranged forces of the Born charges. A mode's diffusivity sums its couplings to the others by the heat flux, and we gave that sum's delta function a Gaussian's standard deviation of 1.5 to 1.6 meV, which is four spacings of the lower half of the modes. The modes have Bose–Einstein statistics, and the structure is frozen at every temperature. Anharmonicity, the long free paths of sound waves, any electrons' heat and a film's interfaces are left out.", "known_error": "It usually reads low, and it failed its check on films. For about 55 bulk oxide glasses at room temperature, it gave a median 0.8 of the measured value, and 0.65 to 1.1 for eight in ten. About a quarter of those were measured as diffusivities, which we multiplied by our own heat capacities. For 19 oxide and nitride films the median was 0.8 too, but that range was 0.5 to 1.6, and it predicted the changes between one laboratory's films no better than assuming none. In–Zn and In–Ga–Zn oxides read 0.45 to 0.75, and no oxide of Hf or Zr could be checked. Other temperatures are nearly unchecked, and the cold values can be much lower still, as Si₃N₄'s was at 100 K.", "numerical_tests": "In tests on three to fourteen oxide cells each, other k-points, a higher cutoff or HSE06 moved the value at 300 K by under 2%. Twice the atoms moved Al₂O₃'s by 2%, and SiO₂'s by −1 ± 8%. VASP's force constants, with our own sum, agreed within 3% in two cells.", "cautions": ["Some of these results are doubtful; see the notes after them."], "at_300_k_w_per_m_k": 0.912, "its_standard_error_over_the_cells": 0.02, "by_cell_at_300_k_w_per_m_k": {"1": 0.87, "2": 0.848, "3": 0.936, "4": 0.925, "5": 0.978, "6": 0.915}, "thermal_diffusivity_at_300_k_mm2_per_s": 0.454, "by_temperature_w_per_m_k": {"100 K": 0.428, "150 K": 0.609, "200 K": 0.742, "250 K": 0.839, "300 K": 0.912, "400 K": 1.01, "500 K": 1.07, "600 K": 1.11}, "notes_on_the_results": {"cautions": ["In cell 3, some interpolated modes away from Γ are imaginary, and are left out."]}}, "minimum_thermal_conductivity": {"method": "Cahill and Pohl's formula, for comparison, with the speeds of sound from Voigt's averages of VASP's r²SCAN+rVV10 elastic constants. For those a learned potential proposed how the ions follow a strain.", "known_error": "For about 75 oxides and nitrides, the value at 300 K was a median 1.0 times the measured one, and 0.7 to 1.6 for eight in ten. Such cells' Young's moduli average about a fifth under the measured ones, so the speeds are probably a tenth low.", "longitudinal_and_transverse_speeds_km_per_s": [6.25, 3.6], "at_300_k_w_per_m_k": 1.2, "at_high_temperature_w_per_m_k": 1.4}, "thermodynamics": {"method": "Our harmonic sums over the same r²SCAN+rVV10 modes of our DFT code, at constant volume.", "known_error": "They weren't checked against measurements. They leave out anharmonicity, expansion, the glass transition and the configurational entropy.", "heat_capacity_j_per_g_k": {"100 K": 0.255, "150 K": 0.411, "200 K": 0.545, "250 K": 0.657, "300 K": 0.749, "400 K": 0.885, "500 K": 0.976, "600 K": 1.04}, "vibrational_entropy_at_300_k_j_per_k_and_mole_of_atoms": 14.0, "zero_point_energy_mev_per_atom": 100.0}, "vibrations": {"method": "Our sums over the same harmonic r²SCAN+rVV10 modes and Allen–Feldman diffusivities of our DFT code, with the cells pooled. A participation ratio is 1 where all atoms share a mode's energy equally.", "known_error": "They weren't checked against measurements. In four cells of various glasses, VASP's wavenumbers agreed within about 5 cm⁻¹ (root mean square). So small a cell describes the lowest band poorly, and overstates a localised mode's participation ratio.", "columns": ["per cent of the modes", "their mean diffusivity in mm²/s", "per cent of the conductivity at 300 K", "their mean participation ratio at Γ", "per cent of the infrared intensity at Γ, by the Born charges of every cell"], "by_wavenumber_per_cm": {"0 to 100": [4.9, 0.878, 15.4, 0.47, 0.2], "100 to 200": [12.5, 0.634, 27.3, 0.49, 0.9], "200 to 300": [12.2, 0.506, 19.8, 0.46, 2.5], "300 to 400": [12.2, 0.41, 14.4, 0.43, 5.8], "400 to 500": [11.3, 0.307, 8.7, 0.43, 9.4], "500 to 600": [9.1, 0.316, 6.0, 0.4, 8.6], "600 to 700": [9.2, 0.293, 4.6, 0.36, 9.3], "700 to 800": [7.7, 0.197, 2.1, 0.27, 9.2], "800 to 900": [2.7, 0.117, 0.4, 0.08, 5.9], "900 to 1000": [2.5, 0.065, 0.1, 0.06, 7.3], "1000 to 1100": [6.2, 0.1, 0.4, 0.1, 15.6], "1100 to 1200": [6.5, 0.22, 0.6, 0.16, 18.2], "1200 to 1300": [2.9, 0.223, 0.2, 0.11, 6.7], "1300 to 1400": [0.1, 0.167, 0.0, 0.05, 0.5]}}, "dielectric_response": {"method": "Perturbation theory in r²SCAN+rVV10 by our DFT code, on a shifted 2×2×2 mesh, with the ions' part from the harmonic modes at Γ. One soft mode can dominate that part in a cell, so these are medians over every cell.", "known_error": "These weren't themselves checked against measurements. In 356 oxide cells both constants were a median 2% above those of a method in VASP, whose static constant erred by about 25% against measured oxides. That one was 1.6 to 1.8 times too high for five of nine films with much La or Zr, and only 0.4 to 0.6 of the four highest measured constants, those of Nb₂O₅, SrTa₂O₆, LaLuO₃ and a bismuth borate.", "electronic_dielectric_constant": 2.41, "static_dielectric_constant": 5.62, "mean_born_charges_e": {"Al": 2.81, "O": -1.63, "P": 3.48}}, "run_times": ["r²SCAN+rVV10 relaxation, perturbation theory with a field and Allen–Feldman sums in our DFT code, 6 runs (98 to 103 atoms): 289 to 386 s each on 16 vCPUs (AMD EPYC)."]}